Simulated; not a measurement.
{"material": "amorphous Si₀.₉Al₀.₁O₁.₉₅ on InGaAs₂", "family": "amorphous insulators on silicon, germanium and other cubic channels", "design": {"channel": "InGaAs2", "host": "Si", "guest": "Al", "share": 0.1, "nitrogen": 0}, "what": "one cell of amorphous Si₀.₉Al₀.₁O₁.₉₅", "formula": "Al4O78Si36", "method": "Quenched from the melt with the learned potential PET-MAD, which also gave the vibrations, and relaxed with its cell in r²SCAN (our DFT code). The gap with vibrations is from one snapshot, so its difference from the gap at rest is noisy. A gap is at Γ. It passes over one filled level for every 20 anions, and up to as many empty ones that are spread over fewer than ten atoms. The optical permittivity is from r²SCAN in VASP.", "check_against_measurements": {"summary": "This method failed its check, against internal photoemission from one group on 12 channels and photoemission from seven groups on silicon. Between channels, a change in the insulator's conduction edge over the channel's valence edge was 0.68 eV off (root mean square), where 0.5 was allowed and predicting no change gives 0.70. A change of insulator was 0.69 eV off for electrons, against 0.64, and 0.87 for holes, against 0.92. Without silica, both were about twice as far off as predicting no change. Against internal photoemission, the conduction edges of insulators other than silica lay 0.5 eV too low on silicon, on average, and 0.5 eV too high on germanium. Barriers for holes were 0.7 eV too high on average, and Al₂O₃'s and HfO₂'s on silicon 0.9 to 2.3 eV too high. Nine of the alloy channels weren't compared, SiGe among them. The channel's gap, which the barrier for electrons subtracts, is unchecked, as are the density, the permittivity and the bonds.", "properties": {}}, "caveats": ["By our own rule, a cell is partly crystallised if its cations' strongest Bragg peak is over half a perfect crystal's. Glassy ones have 0.15 to 0.4 of it, and some lie between.", "The hybrid's gaps of these glasses can miss those of real films by about 2 eV either way. Silica's is 9.9 eV against a measured 8.9 (Afanas'ev and Stesmans, 2000)."], "quench_ps": 13.8, "partly_crystallised": false, "density_g_cm3": 2.26, "optical_permittivity_zz": 2.158, "gap_ev": {"r2scan": 5.411, "hse06": 6.537, "dielectric_dependent_pbe0": 9.549, "dielectric_dependent_pbe0_with_vibrations": 9.176}, "cations": {"Al": {"anions_around": 4.25, "median_bond_angstrom": 1.764}, "Si": {"anions_around": 4.028, "median_bond_angstrom": 1.618}}, "largest_force_left_ev_angstrom": 0.017, "structure_from_learned_potential": {"lattice_angstrom": [[11.996, 0.0, 0.0], [0.0, 11.996, 0.0], [0.0, 0.0, 11.996]], "sites_fractional": [["O", 0.8943, 0.8304, 0.9916], ["O", 0.3084, 0.0173, 0.0833], ["O", 0.4651, 0.2391, 0.8858], ["O", 0.2418, 0.6738, 0.4816], ["O", 0.9047, 0.0997, 0.3207], ["O", 0.4471, 0.407, 0.0243], ["O", 0.7464, 0.651, 0.0314], ["Si", 0.1387, 0.2584, 0.7454], ["O", 0.5644, 0.9141, 0.6361], ["O", 0.4535, 0.0109, 0.4771], ["O", 0.3358, 0.496, 0.6903], ["O", 0.4249, 0.8404, 0.7772], ["O", 0.5365, 0.4412, 0.6064], ["O", 0.3416, 0.7348, 0.0544], ["Si", 0.4777, 0.7347, 0.0529], ["O", 0.5171, 0.6584, 0.1571], ["Si", 0.439, 0.7113, 0.8138], ["Si", 0.2539, 0.7396, 0.9516], ["O", 0.0949, 0.1615, 0.4217], ["O", 0.1461, 0.6593, 0.9728], ["O", 0.232, 0.9464, 0.4465], ["Si", 0.2134, 0.4582, 0.6527], ["Si", 0.4284, 0.3552, 0.1474], ["Si", 0.8829, 0.5738, 0.7658], ["Si", 0.6194, 0.1645, 0.1485], ["O", 0.7225, 0.945, 0.9795], ["Si", 0.5904, 0.9641, 0.9906], ["O", 0.9873, 0.9804, 0.4961], ["O", 0.5618, 0.9826, 0.8591], ["Si", 0.8518, 0.9594, 0.0085], ["Si", 0.0038, 0.3516, 0.0661], ["Si", 0.0517, 0.5697, 0.9447], ["O", 0.8058, 0.5288, 0.4442], ["O", 0.9222, 0.0411, 0.9267], ["O", 0.8348, 0.6863, 0.8279], ["O", 0.2997, 0.3193, 0.1414], ["Al", 0.1753, 0.8657, 0.3321], ["O", 0.2255, 0.3751, 0.5507], ["O", 0.9414, 0.6175, 0.0162], ["O", 0.6445, 0.3739, 0.9627], ["Si", 0.9567, 0.279, 0.5829], ["O", 0.8995, 0.1795, 0.5165], ["Si", 0.786, 0.3395, 0.7699], ["O", 0.0072, 0.5643, 0.8192], ["O", 0.7291, 0.2245, 0.0918], ["Al", 0.197, 0.2584, 0.4683], ["O", 0.0237, 0.5952, 0.4588], ["O", 0.0482, 0.2036, 0.8276], ["O", 0.8909, 0.5733, 0.6338], ["Si", 0.497, 0.9483, 0.7479], ["Si", 0.1905, 0.2898, 0.2172], ["Si", 0.758, 0.3123, 0.9982], ["Al", 0.829, 0.5471, 0.0936], ["O", 0.7431, 0.7107, 0.3329], ["O", 0.9888, 0.2252, 0.0278], ["O", 0.4443, 0.4569, 0.2321], ["O", 0.7873, 0.9176, 0.3078], ["Si", 0.4664, 0.506, 0.7029], ["O", 0.4263, 0.7965, 0.4931], ["O", 0.135, 0.0625, 0.9628], ["Si", 0.9866, 0.8456, 0.4827], ["Si", 0.8085, 0.0366, 0.2528], ["O", 0.0579, 0.7739, 0.5772], ["O", 0.5671, 0.0757, 0.0616], ["O", 0.6255, 0.5355, 0.3092], ["O", 0.9655, 0.3947, 0.5148], ["Si", 0.3221, 0.0382, 0.4224], ["Si", 0.3854, 0.1679, 0.7962], ["O", 0.5123, 0.6926, 0.9269], ["O", 0.4358, 0.0646, 0.7026], ["O", 0.8307, 0.5356, 0.2319], ["O", 0.6676, 0.3064, 0.716], ["O", 0.6858, 0.0999, 0.248], ["Si", 0.5618, 0.3098, 0.631], ["O", 0.2591, 0.2023, 0.7578], ["Si", 0.5036, 0.5729, 0.2642], ["O", 0.1537, 0.3915, 0.7577], ["Si", 0.2379, 0.0485, 0.1944], ["O", 0.2233, 0.319, 0.3402], ["O", 0.4318, 0.6258, 0.3642], ["Si", 0.5139, 0.3624, 0.9187], ["O", 0.2276, 0.8708, 0.9305], ["O", 0.886, 0.3071, 0.6913], ["O", 0.081, 0.2362, 0.6231], ["O", 0.0727, 0.3556, 0.1801], ["O", 0.8078, 0.2668, 0.883], ["Si", 0.7547, 0.8261, 0.3984], ["O", 0.5292, 0.8613, 0.0536], ["O", 0.5692, 0.2218, 0.5302], ["Si", 0.2556, 0.0017, 0.9609], ["O", 0.344, 0.0615, 0.8797], ["Si", 0.119, 0.6581, 0.5358], ["O", 0.1523, 0.9515, 0.2202], ["O", 0.6325, 0.8633, 0.4435], ["O", 0.5039, 0.4492, 0.8191], ["O", 0.8604, 0.3987, 0.0544], ["O", 0.8609, 0.0116, 0.1307], ["O", 0.0653, 0.4434, 0.9885], ["O", 0.4931, 0.6383, 0.7144], ["Si", 0.9774, 0.101, 0.4356], ["Si", 0.0236, 0.1302, 0.9366], ["Si", 0.3469, 0.7207, 0.409], ["Si", 0.8438, 0.7106, 0.9607], ["O", 0.8531, 0.8124, 0.4902], ["Al", 0.449, 0.1452, 0.5683], ["O", 0.4434, 0.2557, 0.6828], ["O", 0.2939, 0.785, 0.306], ["O", 0.315, 0.1559, 0.4976], ["O", 0.8007, 0.4711, 0.8028], ["O", 0.3108, 0.6805, 0.8437], ["O", 0.5218, 0.2558, 0.1734], ["Si", 0.9226, 0.5232, 0.5108], ["Si", 0.7514, 0.5773, 0.3309], ["O", 0.1667, 0.1621, 0.1826], ["O", 0.1406, 0.5707, 0.6366], ["Si", 0.5204, 0.8894, 0.51], ["O", 0.3337, 0.0674, 0.292], ["O", 0.0465, 0.8116, 0.3683]]}, "structure_after_r2scan": {"lattice_angstrom": [[11.727, -0.039, -0.367], [-0.039, 11.812, -0.096], [-0.367, -0.096, 12.57]], "sites_fractional": [["O", 0.8982, 0.8265, 0.9821], ["O", 0.3188, 0.0335, 0.0866], ["O", 0.4697, 0.2418, 0.8811], ["O", 0.2547, 0.6514, 0.4738], ["O", 0.9111, 0.0935, 0.3124], ["O", 0.4406, 0.4032, 0.0176], ["O", 0.7421, 0.6553, 0.025], ["Si", 0.1221, 0.2525, 0.7481], ["O", 0.5543, 0.9048, 0.645], ["O", 0.4532, 0.0093, 0.4874], ["O", 0.3274, 0.4695, 0.7124], ["O", 0.4057, 0.8393, 0.7765], ["O", 0.5276, 0.442, 0.6258], ["O", 0.3463, 0.7381, 0.0572], ["Si", 0.4841, 0.7368, 0.0512], ["O", 0.5279, 0.6611, 0.1525], ["Si", 0.4228, 0.7121, 0.8204], ["Si", 0.2507, 0.7468, 0.9599], ["O", 0.0916, 0.1807, 0.4209], ["O", 0.1412, 0.67, 0.9852], ["O", 0.2322, 0.9483, 0.428], ["Si", 0.2026, 0.452, 0.6555], ["Si", 0.4316, 0.3541, 0.1361], ["Si", 0.8858, 0.5766, 0.7599], ["Si", 0.628, 0.166, 0.1342], ["O", 0.725, 0.9463, 0.9766], ["Si", 0.5913, 0.9654, 0.9834], ["O", 0.0018, 0.9869, 0.4863], ["O", 0.5589, 0.9744, 0.8562], ["Si", 0.8572, 0.9546, 0.0117], ["Si", 0.0117, 0.3614, 0.0676], ["Si", 0.0517, 0.5742, 0.946], ["O", 0.8101, 0.5272, 0.4368], ["O", 0.9232, 0.0439, 0.9408], ["O", 0.824, 0.6794, 0.8253], ["O", 0.3034, 0.3069, 0.1384], ["Al", 0.175, 0.862, 0.318], ["O", 0.2092, 0.3735, 0.5519], ["O", 0.9368, 0.6136, 0.0087], ["O", 0.6487, 0.3806, 0.9726], ["Si", 0.9376, 0.2649, 0.589], ["O", 0.889, 0.1791, 0.4978], ["Si", 0.7851, 0.328, 0.7724], ["O", 0.0126, 0.5755, 0.8216], ["O", 0.742, 0.2215, 0.0842], ["Al", 0.2063, 0.2684, 0.4556], ["O", 0.0264, 0.5831, 0.4667], ["O", 0.0373, 0.2091, 0.8354], ["O", 0.891, 0.5895, 0.6333], ["Si", 0.4865, 0.9418, 0.7485], ["Si", 0.2001, 0.291, 0.2179], ["Si", 0.7658, 0.3158, 0.0002], ["Al", 0.8297, 0.5592, 0.0976], ["O", 0.7195, 0.7107, 0.3503], ["O", 0.9943, 0.2332, 0.0305], ["O", 0.4397, 0.4619, 0.2143], ["O", 0.7771, 0.9144, 0.3091], ["Si", 0.458, 0.5033, 0.7187], ["O", 0.4334, 0.789, 0.4856], ["O", 0.1423, 0.0776, 0.9668], ["Si", 0.9997, 0.8503, 0.4685], ["Si", 0.8115, 0.0251, 0.2464], ["O", 0.0827, 0.7785, 0.5541], ["O", 0.5677, 0.083, 0.0443], ["O", 0.634, 0.5229, 0.2909], ["O", 0.9483, 0.3937, 0.5487], ["Si", 0.3272, 0.0402, 0.4165], ["Si", 0.38, 0.168, 0.7986], ["O", 0.5067, 0.6966, 0.9278], ["O", 0.4229, 0.0597, 0.7066], ["O", 0.8383, 0.5662, 0.2314], ["O", 0.652, 0.3037, 0.742], ["O", 0.6912, 0.0955, 0.2296], ["Si", 0.552, 0.3085, 0.648], ["O", 0.2485, 0.2036, 0.7665], ["Si", 0.5102, 0.5735, 0.2521], ["O", 0.1285, 0.3896, 0.745], ["Si", 0.2476, 0.0484, 0.1931], ["O", 0.241, 0.3252, 0.336], ["O", 0.4463, 0.6244, 0.3521], ["Si", 0.5159, 0.3663, 0.9215], ["O", 0.2296, 0.8801, 0.94], ["O", 0.8538, 0.2646, 0.6855], ["O", 0.0592, 0.214, 0.6351], ["O", 0.085, 0.3661, 0.1787], ["O", 0.8142, 0.2745, 0.8897], ["Si", 0.7527, 0.831, 0.404], ["O", 0.5358, 0.8656, 0.0514], ["O", 0.5644, 0.2198, 0.5518], ["Si", 0.2626, 0.0129, 0.967], ["O", 0.3472, 0.0648, 0.8843], ["Si", 0.1329, 0.6522, 0.5299], ["O", 0.1672, 0.9416, 0.2047], ["O", 0.6425, 0.8782, 0.4634], ["O", 0.5097, 0.4603, 0.8321], ["O", 0.8668, 0.4069, 0.0623], ["O", 0.8668, 0.988, 0.1358], ["O", 0.0711, 0.4468, 0.9877], ["O", 0.4704, 0.6394, 0.7229], ["Si", 0.9787, 0.1072, 0.4283], ["Si", 0.0237, 0.138, 0.9415], ["Si", 0.3529, 0.7076, 0.4024], ["Si", 0.838, 0.7067, 0.9524], ["O", 0.8655, 0.8152, 0.4827], ["Al", 0.442, 0.1406, 0.5795], ["O", 0.4307, 0.2522, 0.6876], ["O", 0.2873, 0.7692, 0.3064], ["O", 0.3166, 0.1586, 0.4903], ["O", 0.8158, 0.4616, 0.7835], ["O", 0.2955, 0.6822, 0.8548], ["O", 0.5342, 0.2612, 0.1621], ["Si", 0.9195, 0.524, 0.5207], ["Si", 0.755, 0.5814, 0.3282], ["O", 0.167, 0.1594, 0.1952], ["O", 0.153, 0.5785, 0.6372], ["Si", 0.5233, 0.8873, 0.5179], ["O", 0.3461, 0.0661, 0.2934], ["O", 0.0419, 0.8167, 0.3533]]}, "run_times": ["r²SCAN and HSE06 on the channel's crystal in our DFT code (8 atoms): 279 s on 16 vCPUs (AMD EPYC).", "melt, quench and vibrations of the glass with PET-MAD, 6 runs (118 atoms): 2,426 to 2,746 s each on 4 vCPUs (AMD EPYC).", "r²SCAN relaxation of the glass in our DFT code, 6 runs (118 atoms): 82 to 181 s each on 16 vCPUs (AMD EPYC, Intel Xeon).", "levels of the glass in our DFT code, once with HSE06 and twice with dielectric-dependent PBE0, 6 runs (118 atoms): 219 to 574 s each on 16 vCPUs (AMD EPYC, Intel Xeon).", "melt and quench of the insulator on the channel with PET-MAD, 10 runs (262 atoms): 736 to 3,142 s each on 16 vCPUs (AMD EPYC, Intel Xeon).", "r²SCAN relaxation of the stack in our DFT code, 10 runs (262 atoms): 263 to 1,569 s each on 16 vCPUs (AMD EPYC, Intel Xeon)."]}